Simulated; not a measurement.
{"step": "CH3OH* → CH2OH* + H*", "covered_by": "acac*, 3 in the cell, or 1.9 a nm²", "abbreviations": {"acac": "acetylacetonate, C5H7O2"}, "face": "Rh(111)", "about": "Part of a network of reactions for the thermal atomic layer deposition of Rh on itself. The slab was cut from the crystal at rev-vdW-DF2's lattice (a = 3.811 Å), and is 6.6 Å thick, with its lowest 50% of atoms held. In rev-vdW-DF2's tests of this slab with Cl, CO and an adatom, a finer k-mesh than the energies' moved an energy of adsorption by up to 0.01 eV (0.6%), a wider cell (where the site was the same) by 0.04 eV (2.1%), and more held layers by 0.06 eV (3.0%), where the percentages are of those energies' mean size. The clean slab has no moment in rev-vdW-DF2, but r²SCAN+rVV10 has a magnetic state that is 3 meV an atom lower, which isn't used.", "method": "Plane-wave PAW DFT in our DFT code. rev-vdW-DF2 made the structures and vibrations, from starts that learned potentials proposed, and r²SCAN+rVV10, optB88-vdW and RPBE are single points on those structures. optB88-vdW is close kin to rev-vdW-DF2, so their agreement shows little. RPBE has no dispersion, so it binds large fragments too weakly, to the slab and to each other. A star marks what is adsorbed. Energies are electronic, with no zero-point energy unless they say so. PET-MAD ran with D3 dispersion. The slab is Rh100, with its lowest 50 atoms held, in a cell of 1.57 nm² by 25 Å, with a dipole correction. Its k-mesh is 2×2 shifted for structures and 3×3 for energies, which are extrapolated from a Gaussian smearing of 0.2 eV. Each energy had a search for lower electronic states. rev-vdW-DF2's also tested for a magnet, and the other methods have spin only where it found one. In a bond or a structure the slab's atoms are marked (s) and the layer's (l), and z is from the slab's highest atom under the layer alone. Atoms count as bonded within 1.22 times the sum of their covalent radii plus 0.1 Å, and hollows of different stacking aren't told apart. Wavenumbers are with the slab held still, so by the reduced mass the stretch of a bond to one of its atoms is too low, by up to about half where that atom is much the lighter. The layer is held still too, so the stretch of a heavy atom's bond to one of its light atoms can be several times too low. The layer's copies are spectators, and whatever the equation names is added to them. Every structure has that same count, which stay whole on the slab but are arranged anew, and its energy is taken against the layer alone, as its own search arranged it, which needn't be the lowest way. What is added can squeeze the spectators into the rest of a small cell, which can cost more than on a wide face at this coverage. Only a metal atom that is added, bare or in a complex, may bond to spectators, and not if one of its ligands is their like. Any other bond to one counts as another species, and so as another step. Whether such a layer would form, or last at a process's temperature, isn't tested here. Each reactant and product is at its lowest found, in a cell of its own with the whole layer.", "the_layer_alone_in_rev-vdW-DF2": {"copies_by_their_bonds": {"C to 1 Rh (×3); O to 1 Rh; O to 2 Rh": 3}}, "search": "The learned potential PET-MAD began 18 scans and 40 guesses with the bonds half made, tried tops in 64 further arrangements of the spectators, and refined the lowest. DFT tried 3 of its lowest paths, and a lower one may exist. Moves between sites, of the spectators too, are taken to be faster than the step.", "known_errors": ["Against 15 barriers of small molecules on Ru, Rh, Ir and NiAl, derived from measurements (three are those of functionals that match molecular beams, one of them RPBE), the mean absolute error was 0.41 eV (46% of the mean size) in rev-vdW-DF2, 0.50 (55%) in r²SCAN+rVV10, 0.35 (39%) in optB88-vdW and 0.16 (18%) in RPBE. On average rev-vdW-DF2 put the 7 from the gas 0.56 eV (77%) too low, the 5 splittings on the surface 0.29 eV (31%) too low and the 3 recombinations 0.28 eV (22%) too high. In rev-vdW-DF2, 29 differences between them of over 0.2 eV (0.87 on average) were 58% off, and 86% had the right sign. So rev-vdW-DF2 missed our pass mark (0.2 eV and 25%, with differences under 50% off and 85% right in sign). RPBE met it. Trends between faces are barely tested. No measured case had a halogen, a precursor or a large ligand, or was on Mo or a silicide.", "That check is of clean faces. Among spectators only two values were checked, water's binding among O on Ru and CO's barrier to burning among O on Rh (with 0.44 of a layer, against the measured 0.5), and the mean absolute error was 0.18 eV (20% of the mean size) in rev-vdW-DF2, 0.33 (37%) in r²SCAN+rVV10, 0.18 (21%) in optB88-vdW and 0.27 (30%) in RPBE. These are too few for a pass.", "A lower arrangement may exist. A fragment that is no step's reactant has seldom had such a start.", "Of 161 random states and tops on covered faces, a search twice as long from another seed found one lower by over 0.1 eV for 29 (18%), by 1.12 eV at most, and only a higher one for 25. It found one for 1 of the 2 that had none.", "In 14 random cases with no spin in the narrower cells, VASP's r²SCAN+rVV10 gave the saddles' heights over their two ends within 0.008 eV of this program's on average (1.0% of their mean size), and 0.04 eV at worst."], "outcome": "The top is a saddle that was converged on DFT's forces, with a negative curvature along its mode. DFT relaxations from its two sides gave the structures before and after it. Those could stop at 0.05 eV/Å, so either may be a shelf and no true minimum.", "top_above_the_reactants_eV": {"covered": {"rev-vdW-DF2": 0.77, "r²SCAN+rVV10": 0.84, "optB88-vdW": 0.87, "RPBE": 0.79, "range": "0.10 eV, 12% of their mean size (0.10 eV without RPBE)"}, "clean": {"rev-vdW-DF2": 0.68, "r²SCAN+rVV10": 0.65, "optB88-vdW": 0.79, "RPBE": 0.89}}, "top_above_the_free_molecule_eV": {"covered": {"rev-vdW-DF2": -0.18, "r²SCAN+rVV10": -0.3, "optB88-vdW": -0.17, "RPBE": 0.75, "range": "1.05 eV, 300% of their mean size (0.13 eV without RPBE)", "signs": "differ, but only by RPBE's"}, "clean": {"rev-vdW-DF2": 0.02, "r²SCAN+rVV10": -0.18, "optB88-vdW": 0.1, "RPBE": 0.86}}, "top_above_the_products_eV": {"covered": {"rev-vdW-DF2": 0.6, "r²SCAN+rVV10": 0.72, "optB88-vdW": 0.54, "RPBE": 0.41, "range": "0.31 eV, 55% of their mean size (0.18 eV without RPBE)"}, "clean": {"rev-vdW-DF2": 0.81, "r²SCAN+rVV10": 0.86, "optB88-vdW": 0.83, "RPBE": 0.78}}, "reaction_energy_eV": {"covered": {"rev-vdW-DF2": 0.17, "r²SCAN+rVV10": 0.13, "optB88-vdW": 0.33, "RPBE": 0.38, "range": "0.25 eV, 99% of their mean size (0.20 eV without RPBE)", "signs": "agree"}, "clean": {"rev-vdW-DF2": -0.13, "r²SCAN+rVV10": -0.22, "optB88-vdW": -0.04, "RPBE": 0.12}}, "rise_of_the_top_from_the_clean_face_eV": {"rev-vdW-DF2": -0.21, "r²SCAN+rVV10": -0.12, "optB88-vdW": -0.26, "RPBE": -0.12, "range": "0.14 eV, 79% of their mean size (0.14 eV without RPBE)", "signs": "agree"}, "rates": {"about": "By transition-state theory, at kT/h over the highest in free energy of the top and the two sides, with no tunnelling, diffusion or count of equivalent paths. Where two fragments meet, a constant is per site, and is to be multiplied by both coverages. The adsorbate's atoms vibrate harmonically on a rigid slab, with imaginary modes and those under 50 cm⁻¹ raised to that, which understates the entropy of what is loosely bound. They leave out the layer's own vibrations and the entropy of its arrangements.", "°C": [200, 300, 400], "forward": {"rev-vdW-DF2_zero_point_change_to_the_top_eV": -0.19, "rev-vdW-DF2_prefactor_over_the_top_at_300_°C_per_s": "4.4e+12", "log10_rate_constant_per_s": {"rev-vdW-DF2": [6.4, 7.5, 8.3], "r²SCAN+rVV10": [5.6, 6.9, 7.8], "optB88-vdW": [5.3, 6.6, 7.6], "RPBE": [6.1, 7.3, 8.2], "range": [1.1, 0.9, 0.7], "range_without_RPBE": [1.1, 0.9, 0.7]}}, "backward": {"rev-vdW-DF2_zero_point_change_to_the_top_eV": -0.05, "rev-vdW-DF2_prefactor_over_the_top_at_300_°C_per_s": "5.3e+13", "log10_rate_constant_per_s": {"rev-vdW-DF2": [7.8, 8.9, 9.7], "r²SCAN+rVV10": [6.4, 7.8, 8.7], "optB88-vdW": [8.3, 9.3, 10.1], "RPBE": [9.8, 10.5, 11.1], "range": [3.4, 2.7, 2.4], "range_without_RPBE": [1.9, 1.5, 1.4]}}, "from_the_gas": {"about": "Of an ideal gas that is trapped at every collision, and then either leaves or takes this step, on 15 sites a nm². It assumes a free way to where the path begins, which may be a ready hole in the layer, so the real chance may be orders of magnitude lower.", "collisions_per_site_and_s_at_10_Pa": [14000.0, 13000.0, 12000.0], "log10_chance_per_collision_if_the_way_in_is_free": {"rev-vdW-DF2": [-1.2, -1.6, -1.8], "r²SCAN+rVV10": [-0.3, -0.7, -1.0], "optB88-vdW": [-1.3, -1.7, -2.0], "RPBE": [-11.0, -9.7, -8.8], "range": [10.7, 9.0, 7.8], "range_without_RPBE": [1.0, 1.0, 1.0]}}}, "in_rev-vdW-DF2": {"apart": {"CH3OH*": "O to 1 Rh", "CH2OH*": "C to 1 Rh; O to 1 Rh", "H*": "H to 3 Rh"}, "along_the_path": {"before": {"eV_against_the_top_on_the_structures_mesh": -0.42, "parting_C1–H4_Å": 1.14, "bonded": "no bond to the slab"}, "top": {"eV_against_the_top_on_the_structures_mesh": 0.0, "parting_C1–H4_Å": 1.55, "bonded": "C to 1 Rh; H to 1 Rh"}, "after": {"eV_against_the_top_on_the_structures_mesh": -0.38, "parting_C1–H4_Å": 2.31, "bonded": "C to 1 Rh; H to 3 Rh"}}, "at_the_top": {"bonds_to_the_slab_Å": {"C1–Rh(s)": [2.35], "H4–Rh(s)": [1.67]}, "own_bonds_Å": {"C1–H2": 1.1, "C1–H3": 1.1, "C1–O5": 1.36, "O5–H6": 1.01}, "bader_charge_e": 0.08, "bader_charges_e": {"C1": 0.49, "H2": 0.06, "H3": 0.05, "H4": -0.02, "O5": -1.11, "H6": 0.61}, "work_function_eV": {"the_layer_alone": 4.37, "with_it": 4.37}, "wavenumbers_cm-1": "814i 81 150 165 222 288 512 683 929 1062 1141 1176 1407 1444 1688 2900 2956 3005", "to_the_nearest_spectators_Å": ["H6–O(l) 1.62", "H4–H(l) 2.39", "O5–H(l) 2.77"], "structure_Å": "C1 0.00 0.00 2.30; H2 0.29 -0.96 2.74; H3 0.87 0.67 2.21; H4 -0.48 -0.89 1.13; O5 -1.09 0.52 2.92; H6 -1.19 1.48 2.62; Rh(s) -0.08 0.22 -0.04; O(l) -1.33 2.92 1.92; H(l) -1.99 -2.10 2.55; H(l) -3.83 0.53 2.53"}}, "notes": ["Some of the clean face's values are from a cell of another width."], "doubts": ["The barrier to getting through the layer from the gas has no estimate here, and may be what limits this step."], "run_times": ["a search for a fragment's layers with the learned potential PET-MAD (226 atoms): 5,466 s on 16 vCPUs (AMD EPYC).", "anneals by molecular dynamics, and relaxations with a learned potential, and not DFT (142 atoms): 129 s on one shared H100.", "relaxations with a learned potential, and not DFT (142 atoms): 2 s on one shared H100.", "rev-vdW-DF2 relaxation of a slab in our DFT code, 4 runs (142 atoms): 173 to 250 s each on 16 vCPUs (AMD EPYC).", "a run of our DFT code that needed more memory (142 atoms): 953 s on 16 vCPUs (AMD EPYC).", "rev-vdW-DF2 single point on a slab in our DFT code, with a search for lower electronic states (142 atoms): 484 s on 32 vCPUs (AMD EPYC).", "a search for a fragment's poses with the learned potential PET-MAD (106 atoms): 303 s on 16 vCPUs (AMD EPYC).", "a search for a step's saddles with the learned potential PET-MAD, 2 runs (106 to 148 atoms): 1,096 to 1,828 s each on 16 vCPUs (AMD EPYC, Intel Xeon).", "a search for a fragment's poses among spectators with the learned potential PET-MAD (148 atoms): 599 s on 16 vCPUs (AMD EPYC).", "rev-vdW-DF2 search for a saddle and its ends in our DFT code, with the learned potential PET-MAD choosing the steps (148 atoms): 2,174 s on 16 vCPUs (Intel Xeon).", "rev-vdW-DF2 single point on a slab in our DFT code, with a search for lower electronic states, 3 runs (142 to 148 atoms): 87 to 1,670 s each on 16 vCPUs (AMD EPYC, Intel Xeon).", "r²SCAN+rVV10 single point on a slab in our DFT code, with a search for lower electronic states, 2 runs (142 to 148 atoms): 516 to 886 s each on 16 vCPUs (AMD EPYC, Intel Xeon).", "optB88-vdW single point on a slab in our DFT code, with a search for lower electronic states, 2 runs (142 to 148 atoms): 153 to 222 s each on 16 vCPUs (AMD EPYC, Intel Xeon).", "RPBE single point on a slab in our DFT code, with a search for lower electronic states, 2 runs (142 to 148 atoms): 105 to 143 s each on 16 vCPUs (AMD EPYC).", "rev-vdW-DF2 force constants of an adsorbate by finite differences in our DFT code (148 atoms): 1,371 s on 16 vCPUs (AMD EPYC)."]}